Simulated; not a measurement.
{"formula": "RbYF4", "space_group": "Cmcm", "property": "spin–orbit splittings at the band edges", "method": {"name": "r²SCAN with spin–orbit coupling", "program": "dft", "known_error": "In our tests on 11 semiconductors with no atom heavier than tellurium, r²SCAN's split-off energies were typically 5% under the measured ones (in Carrier and Wei, arXiv:cond-mat/0403409), while its gaps are usually too narrow, and its spin splittings have had only one test against measurement (Sakano et al., arXiv:1205.3005)."}, "notes": ["The bands, and so the gap, were made self-consistent with spin–orbit coupling, with no atom moved.", "The crystal has an inversion, which with time reversal keeps every level twofold, so no band's spins are split.", "The remaining notes are on the crystal's structure and ground state.", "The gap of a halide in r²SCAN is typically 25 to 35% too narrow, by our tests."], "caution": "The crystal's structure or ground state is in some doubt; see the notes after the results.", "values": {"r²SCAN_gap_without_the_coupling_eV": 7.03, "r²SCAN_gap_with_the_coupling_eV": 7.03, "valence_top_at": "Γ", "conduction_bottom_at": "Γ", "valence_spin_splitting_meV": 0, "valence_spin_splitting_coefficient_α_eV_Å": 0, "conduction_spin_splitting_meV": 0, "conduction_spin_splitting_coefficient_α_eV_Å": 0}, "structure": {"cell": {"a": 4.382, "b": 13.219, "c": 8.424}, "sites": [["Rb", "4c", 0, 0.2694, 0.25], ["Y", "4a", 0, 0, 0], ["F", "4b", 0, 0.5, 0], ["F", "4c", 0, 0.0468, 0.25], ["F", "8f", 0, 0.1563, 0.5615]], "relaxed_in": "r²SCAN", "starting_structure": "a calculated one, made by putting other elements into a structure from the Materials Project or the Crystallography Open Database and relaxing it with the learned potential PET-OMat"}, "ground_state": {"method": "r²SCAN", "program": "dft", "energy_above_hull_meV_per_atom": 71, "magnetic_order": "none"}, "notes_on_the_results": {"notes": ["Without the coupling, neither edge is a threefold level that lies clear of the other bands, so no split-off energy is given.", "The remaining notes are on the crystal's structure and ground state.", "Another structure of this formula, one built by analogy with a form of RbNdF₄, in space group Pnma, lies 56 meV per atom below the crystal."]}, "run_times": {"this_property": ["r²SCAN+SOC single point with band energies (12 atoms, 48 k-points, with a search for the band edges over many further k-points): 14 s on 16 vCPUs (Intel Xeon)."]}}